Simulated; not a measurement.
{"formula": "Ba4Zr3O10", "space_group": "I4/mmm", "property": "point defect", "of": {"defect": "Al on Zr's site", "site": ["Zr", "4e", 0, 0, 0.1399]}, "method": {"name": "HSE06 supercell at one k-point, with the atoms held where r²SCAN left them after a search in PBEsol, and corrected for its size", "program": "VASP 6.6.1, with our DFT code for the band gap and the permittivities, and pydefect 0.10.1 for the correction", "known_error": "Only two deep acceptors' levels were checked, which were 0.06 and 0.13 eV deeper than measured; it binds localised holes less deeply than our study in r²SCAN, by up to 2 eV in the widest gaps."}, "notes": ["Charges from +1 to −1 were calculated, in a supercell of 85 atoms whose images lie 9.4 Å apart. There, at one mean-value k-point, away from Γ, VASP relaxed eleven defect structures with PBEsol, and then, with r²SCAN, the best at each charge that the defect held. A relaxation stops, often at its first step in the second functional, once it is predicted to gain under 4 meV more in the first or 8 meV in the second, and that gain is counted. One that runs out of steps may have up to 50 meV left. The size correction (after Kumagai and Oba) uses a static permittivity of 28 to 47 by axis. Of two sites it is on the one that is lowest at a charge of −1, by 0.03 eV in PBEsol. Its other charges were started only there, and on another site its levels may differ.", "Only the nearest neighbours are listed, so longer bonds may be left out.", "The remaining notes are on the crystal's structure and ground state.", "The gap in r²SCAN is typically 20 to 30% too narrow, by our tests."], "caution": "Some of these results are doubtful; see the notes after them.", "structure": {"cell": {"a": 4.204, "c": 30.258}, "sites": [["Ba", "4e", 0, 0, 0.2963], ["Ba", "4e", 0, 0, 0.4311], ["Zr", "2a", 0, 0, 0], ["Zr", "4e", 0, 0, 0.1399], ["O", "4c", 0, 0.5, 0], ["O", "4e", 0, 0, 0.0695], ["O", "4e", 0, 0, 0.2089], ["O", "8g", 0, 0.5, 0.139]], "relaxed_in": "r²SCAN", "starting_structure": "a calculated one from the Alexandria database"}, "values": {"host_band_gap_eV": 4.69, "stable_charges": [0, -1], "further_charges_may_be_stable": true, "transition_levels": [{"charges": "0/-1", "above_valence_band_eV": 0.82, "below_conduction_band_eV": 3.86}]}, "ground_state": {"method": "r²SCAN", "program": "our DFT code", "energy_above_hull_meV_per_atom": 0, "magnetic_order": "none"}, "notes_on_the_results": {"notes": ["VASP then ran HSE06 on three of the defect's structures and on the perfect cell, with the atoms held. Those are the states that were stable in r²SCAN or might become so, and the hybrid hasn't tested any other charge. The valence-band top is the perfect cell's highest level, moved by r²SCAN's step from its k-point to the true top, and the gap of 4.7 eV is HSE06's by our DFT code.", "As the Fermi level rises through the gap, the defect's charge goes from 0 to −1. (0/−1) lies 0.82 eV above the valence-band top and 3.86 eV below the conduction-band bottom. No positive state was found to be stable in the gap (but no starting structure put a second hole into the first one's distortion).", "Counting from the valence-band top, the study from r²SCAN's energies, in the same gap, has (0/−1) at 1.15 eV. That study's energy at a charge of 0 isn't plain r²SCAN's, whose self-interaction tends to spread a carrier. The trapped hole's energy is taken from its orbital, as calculated in the same structure without that carrier.", "At a charge of −1, it has 6 O at 1.98 to 2.03 Å, where Zr had 6 O at 2.09 to 2.13 Å. At a charge of 0, with one unpaired electron and 72% of the atoms' spin on one O, it has 6 O at 1.91 to 2.04 Å, where Zr had 6 O at 2.09 to 2.13 Å.", "With self-interaction taken out, the study in r²SCAN traps a hole 1.15 eV from the valence-band top, at a charge of 0. Methods can differ by half an eV or more on such a carrier, even on one structure.", "At a charge of +1, r²SCAN's own state would be stable. It is left out, since this method can't put a further hole's energy on the same footing as the trapped first one's, so the defect may well turn positive.", "HSE06 often makes so wide a gap too narrow, by a few tenths of an eV or, in the widest, by over 2 eV, so levels may lie further from one edge or both than is given, and one just inside the true gap may be missed."]}, "run_times": {"this_property": ["Our DFT code, r²SCAN single point (17 atoms, 49 k-points): 16 s on 4 vCPUs (Intel Xeon Platinum 8124M).", "Our DFT code, HSE06 single point with band energies (17 atoms, 25 k-points, bands at 3 k-points): 31 s on 16 vCPUs (AMD EPYC).", "Our DFT code, r²SCAN single point with band energies (17 atoms, 81 k-points, bands at 4 k-points): 5 s on 16 vCPUs (AMD EPYC).", "Our DFT code, r²SCAN DFPT Γ-point phonons, permittivity and Born charges with their ground state (17 atoms, 49 k-points, further k-points of its own for the field's response): 30 s on 16 vCPUs (AMD EPYC).", "pydefect, finite-size charge corrections, 20 runs: 2 to 4 s each on 4 vCPUs (AMD EPYC), summing to 58 s.", "Its runs, timed or not, include those on the perfect crystal, and the semilocal search for the defect's structures."]}}